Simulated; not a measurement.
{"formula": "AgCd2GaS4", "space_group": "Pmn2_1", "property": "orbital make-up of the electronic states", "method": {"name": "r²SCAN, with Löwdin's projections of the states", "program": "our DFT code", "known_error": "In our tests on 61 crystals, our DFT code and VASP agreed within 0.05 eV on a centre and 1 point on a share nine times in ten, but another choice of orbitals often changes a share by 10 to 60% of itself, and typically moves a centre by 0.1 eV, or by 0.3 for an early metal's d and 0.7 for a metal's p."}, "notes": ["Our DFT code projects the states on free atoms' orbitals, made orthogonal by Löwdin's method, and our own script averages over energy, so counts and shares are approximate.", "A shell's centre is the mean energy of the middle 80% of its filled states, over all its element's atoms, and its marks are the means around their 10% and 90% points. Its count includes its share of the bonds, so a formally empty shell has one too.", "In our tests against measurement (in arXiv:1505.05245 and arXiv:2007.11150), r²SCAN put the d states of Zn and Cd 1.6 to 3.2 eV too high.", "Energies are from the valence-band top, and states are counted down to −12 eV, or −17 for Cd 4d, Ga 4s, Ga 4p and S 3p. A shell may have gaps between its marks, so its centre is a mean and needn't be a level. Weight in a distant band can pull a mark far out, and the centre too.", "The shares of the highest filled and the lowest empty state are means over any states that are degenerate with them. Those within 0.3 eV can differ, since a flatter band nearby can outweigh that state.", "The remaining notes are on the crystal's structure and ground state.", "r²SCAN puts Cu's and Ag's filled d levels too high, so such a compound's gap is typically 0.6 to 1.1 eV too narrow, and can close."], "caution": "Some of these results are doubtful; see the notes after them.", "values": {"filled_shells": {"Ag 4d": {"electrons_per_atom": 9.9, "centre_eV": -2.51, "lower_mark_eV": -3.7, "upper_mark_eV": -0.7}, "Cd 4d": {"electrons_per_atom": 10.0, "centre_eV": -7.91, "lower_mark_eV": -8.1, "upper_mark_eV": -7.4}, "Ga 4s": {"electrons_per_atom": 0.9, "centre_eV": -8.08, "lower_mark_eV": -13.3, "upper_mark_eV": -4.9}, "Ga 4p": {"electrons_per_atom": 1.7, "centre_eV": null, "lower_mark_eV": null, "upper_mark_eV": -1.9}, "S 3p": {"electrons_per_atom": 5.0, "centre_eV": -2.52, "lower_mark_eV": -5.3, "upper_mark_eV": -0.6}}, "shares_within_0.3_eV_of_the_valence_band_top_percent": {"S 3p": 72, "Ag 4d": 23, "Cd 4d": 2, "the rest": 3}, "shares_within_0.3_eV_of_the_conduction_band_bottom_percent": {"Ga 4s": 11, "S 3p": 9, "the rest": 80}, "shares_of_the_highest_filled_state_percent": {"S 3p": 76, "Ag 4d": 19, "Cd 4d": 3, "the rest": 2}, "shares_of_the_lowest_empty_state_percent": {"Ga 4s": 11, "S 3p": 2, "the rest": 87}}, "structure": {"cell": {"a": 8.179, "b": 6.925, "c": 6.632}, "sites": [["Ag", "2a", 0, 0.1595, 0], ["Cd", "4b", 0.2471, 0.324, 0.496], ["Ga", "2a", 0, 0.8227, 0.4998], ["S", "2a", 0, 0.1338, 0.6144], ["S", "2a", 0, 0.8198, 0.1556], ["S", "4b", 0.2325, 0.675, 0.6125]], "relaxed_in": "r²SCAN", "starting_structure": "a measured one from the Crystallography Open Database"}, "ground_state": {"method": "r²SCAN", "program": "our DFT code", "energy_above_hull_meV_per_atom": 0, "magnetic_order": "none"}, "notes_on_the_results": {"notes": ["Part of Ga 4p lies far down, among the s bands, which pull its lower mark down to −12.5 eV, and can pull its centre too, which comes out at −6.58 eV, so neither is given as a value.", "The rest of the states lies in shells that aren't named, such as most elements' outer s, or in no orbital, as between the atoms. At the conduction-band bottom it is so large that the named shells are a poor description. Most metals' empty p shells aren't projected on, so their neighbours' counts and shares take in part of that weight."]}, "run_times": {"this_property": ["Our DFT code, r²SCAN single point with density of states (16 atoms, 48 k-points, 504-point k-mesh for the density of states): 39 s on 16 vCPUs (AMD EPYC)."]}}